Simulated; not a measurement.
{"formula": "LaMg2Pt4Al", "space_group": "R-3m", "property": "plasma frequency and Fermi velocity", "method": {"name": "r²SCAN", "program": "The DFT code and BoltzTraP2 26.3.1", "known_error": "In our tests on 28 metals, its plasma frequencies missed the measured ones by 13% in the median and were mostly too high, most of all in the magnets Fe and FeSn, at 1.7 and 2.6 times the measured."}, "notes": ["BoltzTraP2 interpolated the bands from 1008 irreducible k-points. The sums over the Fermi surface are at 300 K, without spin–orbit coupling. The plasma frequency is Drude's, unscreened. All electrons are taken to have one mean free path λ, which isn't calculated. Correlations that make electrons heavier are left out."], "structure": {"cell": {"a": 4.389, "c": 26.34}, "sites": [["La", "3a", 0, 0, 0], ["Mg", "6c", 0, 0, 0.2382], ["Pt", "6c", 0, 0, 0.1358], ["Pt", "6c", 0, 0, 0.4039], ["Al", "3b", 0, 0, 0.5]], "relaxed_in": "r²SCAN", "starting_structure": "a calculated one from the Alexandria database"}, "values": {"plasma_frequency_eV": 4.36, "rms_fermi_velocity_1e5_m_per_s": 5.67, "resistivity_times_mean_free_path_1e-16_ohm_m2": 16.4, "lowest_plasma_frequency_eV": 3.58, "highest_plasma_frequency_eV": 4.7, "resistivity_times_mean_free_path_along_best_axis_1e-16_ohm_m2": 14.4, "resistivity_times_mean_free_path_along_worst_axis_1e-16_ohm_m2": 23.1}, "ground_state": {"method": "r²SCAN", "program": "dft", "energy_above_hull_meV_per_atom": 68, "magnetic_order": "none"}, "notes_on_the_results": {"notes": ["The plasma frequency is 4.70 eV in the ab plane and 3.58 along c, with a root mean square of 4.36. On their own k-mesh, these sums have 0.41 states per eV and atom at the Fermi level.", "The resistivity times λ is 14.4 × 10⁻¹⁶ Ω m² in the ab plane and 23.1 along c, with a harmonic mean of 16.4.", "The remaining notes are on the crystal's structure and ground state.", "Spin–orbit coupling takes the ground state's density of states at the Fermi level from 0.40 to 0.49 per eV per atom."]}, "run_times": {"this_property": ["r²SCAN single point with band energies, 2 runs (8 atoms, 392 k-points): 9 s (bands at 66 k-points) and 12 s (bands at 144 k-points) on 4 vCPUs (AMD EPYC).", "r²SCAN single point with band energies, 5 runs (8 atoms, 392 k-points): from 9 s (bands at 438 k-points) to 25 s (bands at 320 k-points) on 16 vCPUs, summing to 99 s.", "BoltzTraP2, band interpolation and Boltzmann transport, 4 runs (8 atoms, 4 bands): from 8 s (66 irreducible k-points) to 11 s (1,008 irreducible k-points) on 4 vCPUs (Intel Xeon), summing to 36 s.", "Together these used 30 vCPU-minutes."]}}